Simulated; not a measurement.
{"formula": "InSb", "space_group": "P6_3mc", "property": "band gap under pressure", "method": {"name": "r²SCAN+rVV10, from cells of slightly less and more volume with the shape and atoms relaxed, at 0 K", "program": "dft", "known_error": "In our tests of r²SCAN on nine mostly stiff crystals without moments, the gap's dE/d ln V was on average 1.0 eV from the measured one and its dE/dP 7 meV per GPa, though a soft crystal's error per GPa can be many times that."}, "notes": ["The remaining notes are on the crystal's structure and ground state.", "A real form can lie above another if it is made at high pressure or temperature. DFT can also misrank two forms, as r²SCAN puts rutile above anatase, and hcp Co above bcc.", "With spin–orbit coupling a gap in r²SCAN+rVV10 is usually too narrow, so it needn't be nearer the real one than the gap without."], "caution": "Some of these results are doubtful; see the notes after them.", "values": {"gap_slope_with_pressure_meV_per_GPa": 127, "gap_slope_with_log_volume_eV": -5.78, "least_direct_gap_slope_with_log_volume_eV": -5.78, "hydrostatic_bulk_modulus_GPa": 45.4}, "measured": ["Measured on InSb (F-43m): bulk modulus 46.5 GPa (300 K, from single-crystal elastic constants).", "Measured on InSb (zincblende, F-43m): bulk modulus 48.3 GPa.", "Measured on InSb (F-43m): pressure slope of the gap 155 meV/GPa ((000) minimum).", "Measured on InSb (F-43m): pressure slope of the gap 155 meV/GPa.", "Measured on InSb (F-43m): pressure slope of the gap 157 meV/GPa (direct)."], "structure": {"cell": {"a": 4.598, "c": 7.575}, "sites": [["In", "2b", "1/3", "2/3", 0], ["Sb", "2b", "1/3", "2/3", 0.3738]], "relaxed_in": "r²SCAN+rVV10", "starting_structure": "a calculated one from the Materials Project"}, "ground_state": {"method": "r²SCAN+rVV10", "program": "dft", "energy_above_hull_meV_per_atom": 9, "band_gap_eV": 0.13, "band_gap_with_spin_orbit_eV": 0.0, "magnetic_order": "none"}, "notes_on_the_results": {"notes": ["With 1% less and more volume (steps of 0.01 in ln V), and the shape and atoms relaxed, the pressure changes by +0.47 and −0.44 GPa, which is a bulk modulus of 45.4 GPa. Each 1% of volume changes a by 0.34% and c by 0.32%.", "The r²SCAN+rVV10 gap changes by +59 meV when squeezed and by −57 meV when stretched, so dE/d ln V is −5.78 eV and dE/dP is 127.4 meV per GPa.", "The gap stays direct, so the least direct gap has nearly the same slope.", "Spin–orbit coupling closes the gap in r²SCAN+rVV10, so these values, which leave it out, may be far off.", "The remaining notes are on the crystal's structure and ground state.", "The crystal lies 9 meV per atom above another structure of this formula, a measured one (COD 1538815) in space group F-43m.", "In r²SCAN+rVV10, a gap as narrow as this crystal's is often half the real one, or less."]}, "run_times": {"this_property": ["r²SCAN+rVV10 relaxation in a fixed cell, 5 runs (4 atoms, 320 k-points): from 9 s (1 step) to 39 s (3 steps) on 4 vCPUs (AMD EPYC), summing to 1.9 min.", "r²SCAN+rVV10 single point with band energies, 2 runs (4 atoms): 17 s (196 k-points, bands at 90 k-points) and 24 s (320 k-points, bands at 138 k-points) on 4 vCPUs (Intel Xeon).", "Together these used 10 vCPU-minutes."]}}